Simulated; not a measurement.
{"formula": "TbCo2Ge2", "space_group": "I4/mmm", "property": "relaxed structure and formation energy", "method": {"name": "r²SCAN", "program": "our DFT code", "known_error": "On magnetic metals in our tests, it missed measured formation enthalpies by 0.08 eV per atom and volumes by 2% on average. Its competing phases and elements may have used one too. Put on one zero, their energies agreed within 0.13 meV per atom in nine of ten, but about one magnetic run in fifty ended in another state."}, "notes": ["A learned potential took the relaxation's first steps, and DFT finished it. No distortion of lower symmetry was looked for, except any that an order of spins or orbitals brings, so the crystal may be unstable against one.", "The hull is built from a list of measured and predicted phases of these elements, in the same method. Most of those were relaxed by a learned potential and then loosely by DFT, which in a few left the potential's cell as it was.", "The states at the Fermi level are averaged over about 0.1 eV.", "Tb is calculated as trivalent, with its 4f electrons held in the core, so their moment and levels are left out. Its PAW file is pslibrary's, regenerated with an added f projector that was set by agreement with VASP.", "r²SCAN can give a metal moments that are too large, or that the real one lacks, and can choose the wrong order."], "caution": "Some of these results are doubtful; see the notes after them.", "values": {"formation_energy_eV_per_atom": -0.565, "energy_above_hull_meV_per_atom": 0, "band_gap_eV": 0.0, "states_at_fermi_level_per_eV_per_atom": 0.49, "unenhanced_sommerfeld_coefficient_mJ_per_K2_per_mol_of_atoms": 1.17, "density_g_per_cm3": 8.86, "volume_Å3_per_atom": 15.81, "magnetic_order_without_4f_moments": "antiferromagnetic", "kind_of_order_is_decided_in_this_method": true, "net_moment_without_4f_moments_μB_per_formula_unit": 0.0, "dimensions_of_bonding": 3, "is_polar": false, "nearest_neighbours_Å": {"Co–Ge": 2.32, "Tb–Ge": 3.11}, "neighbours": {"Tb": "8 Ge at 3.11 Å and 8 Co at 3.17 Å [2 more Ge at 3.63 Å]", "Co": "4 Ge at 2.32 Å, 4 Co at 2.83 Å and 4 Tb at 3.17 Å", "Ge": "4 Co at 2.32 Å, 1 Ge at 2.57 Å and 4 Tb at 3.11 Å [1 more Tb at 3.63 Å]"}, "lowest_mixture_of_other_formulas": [{"formula": "TbCoGe2", "space_group": "Cmcm", "share_of_atoms": 0.8, "formation_energy_eV_per_atom": -0.626, "structure_is_from": "the Materials Project"}, {"formula": "Co", "share_of_atoms": 0.2}], "energy_above_that_mixture_meV_per_atom": -64}, "measured": ["Measured at an unlisted temperature: a = 3.979 Å and c = 10.103 Å (Schobinger-Papamantellos et al., Journal of Alloys and Compounds, 1998; COD 1006161). The relaxed volume is 1.1% smaller. In the measured cell, the relaxed fractional coordinates put every atom within 0.04 Å of its measured place.", "The measured magnetic order of its Tb atoms is antiferromagnetic, by neutron diffraction, at low temperature (quoted by Kong et al., arXiv:1311.3321, 2013). The calculation holds the 4f electrons of Tb in the core, and so leaves out their moments.", "The measured Néel temperature of its Tb atoms is about 33 K, by magnetic susceptibility, on a single crystal (Kong et al., arXiv:1311.3321, 2013). The calculation holds the 4f electrons of Tb in the core, and so leaves out their moments.", "The measured direction of the moments of its Tb atoms is along c, by neutron diffraction (quoted by Kong et al., arXiv:1311.3321, 2013). The calculation holds the 4f electrons of Tb in the core, and so leaves out their moments.", "The measured Weiss temperature is −33 ± 5 K, from the magnetic susceptibility, on a single crystal (Kong et al., arXiv:1311.3321, 2013). The calculation holds the 4f electrons of Tb in the core, and so leaves out their moments.", "The measured effective moment of the f ion is 9.9 μB, from the magnetic susceptibility, on a single crystal (Kong et al., arXiv:1311.3321, 2013).", "A real order can be non-collinear, or repeat over a longer distance than any of the few arrangements that are calculated.", "Measured: volume 15.99 Å³/atom (diffraction).", "Measured: volume 16.00 Å³/atom (diffraction)."], "structure": {"cell": {"a": 4.008, "c": 9.843}, "sites": [["Tb", "2a", 0, 0, 0], ["Co", "4d", 0, 0.5, 0.25], ["Ge", "4e", 0, 0, 0.3693]], "relaxed_in": "r²SCAN", "before_relaxation": {"source": "a measured one from the Crystallography Open Database", "space_group": "I4/mmm", "cell": {"a": 3.979, "c": 10.103}, "sites": [["Tb", "2a", 0, 0, 0], ["Co", "4d", 0, 0.5, 0.25], ["Ge", "4e", 0, 0, 0.3725]]}}, "notes_on_the_results": {"notes": ["The formation energy is relative to hcp Tb (with weak ferromagnetic 5d moments in r²SCAN; another order or stacking of that metal may lie slightly lower), ferromagnetic fcc Co (lower in r²SCAN than its usual form) and diamond Ge.", "Learned potentials relaxed some other structures of this formula and put them higher, and DFT didn't calculate them. The nearest is in space group P4/nmm, and is estimated to lie about 65 meV per atom higher.", "The relaxed crystal is itself among the listed phases, one from the Materials Project, and the Materials Project or the COD lists a sample in its space group.", "Formation energies here have false steps from one lanthanide to the next. The energy above the hull mostly cancels these steps. r²SCAN puts the magnetic metals Cr, Fe and Co too low in energy beside many of their compounds, so one that has been made can seem unstable, most of all where that element is among its competing phases. In our tests, the formation energies of CoSb, Co₂P, Zr₂Co, HfCo₂, FeGe, FeSi and Cr₃Si lay about 0.1 to 0.2 eV per atom above measured ones, but those of Pt's alloys with Cr or Fe (CrPt₃, FePt, FePt₃ and Fe₃Pt) lay about as far below. These calculations overstate the lanthanides' contraction. In our r²SCAN tests against measured cells, insulators' volumes were typically 2% too large with Pr or Nd and 1 to 2% too small with Dy to Tm, against 0.5% too large with Y, La or Lu.", "In its magnetic order, a distortion strains the crystal by up to 1.1%, which is averaged out in the structure that is given."]}, "run_times": {"relaxation_and_ground_state": ["Our DFT code, r²SCAN single point, 18 runs: from 6 s (5 atoms, 576 k-points, light settings) to 25 s (10 atoms, 288 k-points, spin-polarised, light settings) on 4 vCPUs (AMD EPYC), summing to 4.4 min.", "Our DFT code, r²SCAN single point, 6 runs (spin-polarised): from 9 s (10 atoms, 288 k-points, light settings) to 18 s (10 atoms, 600 k-points) on 16 vCPUs (AMD EPYC), summing to 83 s.", "Our DFT code, r²SCAN relaxation, 2 runs (5 atoms, 512 k-points): 10 s (6 steps) and 16 s (spin-polarised, 5 steps) on 4 vCPUs (AMD EPYC).", "Our DFT code, r²SCAN relaxation, 4 runs (10 atoms, spin-polarised): from 17 s (256 k-points, 6 steps) to 21 s (256 k-points, 7 steps) on 16 vCPUs (AMD EPYC), summing to 76 s.", "Our DFT code, r²SCAN single point with band energies (10 atoms, 600 k-points, bands at 252 k-points, spin-polarised): 30 s on 16 vCPUs (AMD EPYC).", "Together these used 70 vCPU-minutes."]}}